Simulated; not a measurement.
{"formula": "Sc2Ge", "space_group": "P4/nmm", "property": "phonon-limited electrical resistivity", "method": {"name": "An attempt at harmonic phonons and their coupling to the electrons by linear response in r²SCAN, without spin–orbit coupling, and then at the Boltzmann equation, whose result our own script scales to the converged plasma energy", "program": "dft", "known_error": "In our tests it gave 0.35 to 1.6 times the measured resistivities of 37 compounds, and typically 0.85 times."}, "notes": ["The DFT code relaxed the crystal again in r²SCAN, where its volume is the same. Linear response gave its harmonic phonons and their coupling to the electrons, on a mesh that stands for a supercell 11 Å wide. The electrons' smearing of 0.4 eV, with which the phonons were calculated, can hide a weak charge-density wave. For the sums over the Fermi surface, the phonons and their coupling were interpolated onto a much denser mesh.", "Spin fluctuations are left out, and if they are strong here they would add to the resistivity."], "caution": "Some of these results are doubtful; see the notes after them.", "values": {"resistivity_300K_microohm_cm": null}, "structure": {"origin_choice": 2, "cell": {"a": 4.074, "c": 7.458}, "sites": [["Sc", "2a", 0.75, 0.25, 0], ["Sc", "2c", 0.25, 0.25, 0.352], ["Ge", "2c", 0.25, 0.25, 0.7267]], "relaxed_in": "r²SCAN", "starting_structure": "a calculated one from the Alexandria database"}, "ground_state": {"method": "r²SCAN", "program": "dft", "energy_above_hull_meV_per_atom": 57, "magnetic_order": "ferromagnetic", "kind_of_order_is_decided_in_this_method": false}, "notes_on_the_results": {"notes": ["No value is given. The ground state has moments, which a run in PBEsol didn't keep, and this calculation is of the crystal without them.", "The run's numbers follow all the same. They may be far off.", "By the Boltzmann equation, phonons give a perfect crystal 61.9 μΩ cm at 300 K, as the inverse of its mean conductivity. It is 55.5 in the plane of a and b, and 80.5 along c.", "Carriers, in r²SCAN: a plasma energy of 2.23 eV, 0.72 states per eV per atom at the Fermi level, and a root mean square speed of 0.23 × 10⁶ m/s. The plasma energy is a root mean square over directions. It is 2.33 in the plane of a and b, and 2.02 along c. The density of states is averaged over much less than 0.1 eV, and a mean over that range differs from it.", "Scattering: λ = 0.22, and λ_tr = 0.29 with each collision counted by how much it turns the current. Half of λ_tr comes from phonons under 19.9 meV. The lifetime, by Drude's formula, is 15.9 fs.", "In μΩ cm, the resistivity is 1207 λ_tr over the square of the plasma energy in eV, times 0.95 for how fully 300 K excites the phonons, and times 0.94 for the rest: the current favours the states that scatter least, and the bands change within kT of the Fermi level. With only the temperature and the phonons' excitation changed, as in Ziman's formula, it rises by 0.370% per K at 300 K, and falls to 8.27 μΩ cm at 77 K, where that formula errs high. Half of the resistivity at 77 K comes from phonons under 17.6 meV.", "The mean free path, weighted by the current, is 4.58 nm. A square wire 8 nm wide along a, the best of three directions at right angles, would have 81.7 μΩ cm, if its walls scatter every electron diffusely. Wires in other directions may differ: in our two tests on cubic metals, they gave up to 7% more in NiAl, and about twice as much in ReO₃.", "By Drude's formula, the resistivity is scaled from the plasma energy on the Fermi surface's mesh to the converged one. The mean free path isn't scaled, and its change with the mesh isn't given. With an eighth of the points on the mesh for the Fermi surface, the resistivity comes out within 1%, and the wire's differs by under 1%. The full mesh's density of states is within 3% of the converged one. The phonons' own mesh wasn't refined. At q = (0, 0, 0.5), q = (0.5, 0, 0.5) and q = (0.5, 0.5, 0.5) in the reciprocal axes of the cell that is given, where a distortion would double the primitive cell, the phonons are merely interpolated, so an instability there could be missed.", "The remaining notes are on the crystal's structure and ground state.", "The magnetic order is undecided, since the lowest states are too close to rank with confidence. DFT often gives a metal weak moments that the real one lacks, so this one's may not be real."]}, "run_times": {"this_property": ["r²SCAN single point, 2 runs (6 atoms): 4 s (64 k-points) and 8 s (720 k-points) on 4 vCPUs (Intel Xeon).", "r²SCAN relaxation (6 atoms, 294 k-points, 2 steps): 8 s on 4 vCPUs (Intel Xeon).", "r²SCAN DFPT electron–phonon coupling with its ground state, Boltzmann resistivity and Eliashberg equations (6 atoms, 216 k-points, 8-point q-mesh, 4,096-point fine k- and q-mesh): 19 min on 16 vCPUs (Intel Xeon).", "Together these used 5.2 vCPU-hours."]}}